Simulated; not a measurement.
{"formula": "RbCuPuTe2Se", "space_group": "P2_1/m", "property": "electric field gradients and quadrupole couplings", "method": {"name": "r²SCAN+rVV10", "program": "dft", "known_error": "In our tests on 74 crystals, none a known magnet or with a U, 83 quadrupole couplings lay typically 10% from the measured ones, but small ones can be far off, and in four salts with nearly degenerate d orbitals Fe's Mössbauer splittings were mostly 1.6 to 3 times too large."}, "notes": ["The gradients are for atoms at rest. Vzz is the tensor's principal value of largest size. A coupling is the size of eQVzz/h, for the isotope's tabulated quadrupole moment Q (Stone, IAEA, INDC(NDS)-0833, 2021). A site's number counts its element's sites in the structure's order.", "Spin–orbit coupling is left out, which can move the gradients at and beside Pu and Te. In our tests it moved some heavy elements' by next to nothing, and Bi's in Bi₂Se₃ by over half.", "The gradients are those of the magnetic state, whose order, uneven filling of the orbitals or slight distortion can give a site a gradient or an asymmetry that the structure's symmetry forbids. Where it makes a site's atoms differ, the largest is given. An NQR line leaves out the hyperfine field of that order, which would split it.", "The remaining notes are on the crystal's structure and ground state.", "A partly filled 5f shell has several states in r²SCAN, and a calculation can end in one that is up to 0.1 eV per atom above the lowest, with another gap and another ranking of the magnetic orders. In our tests, r²SCAN's volumes for metals with moments on plutonium ran from 6% too small to 10% too large.", "The ground state's moments on plutonium are the spins alone, without the orbital moments that spin–orbit coupling brings. The real moments on plutonium, and their order, may be quite different, and in many such metals they vanish.", "DFT can miss strong correlation in the 5f bands of plutonium, so the real states at the Fermi level may be quite different.", "r²SCAN+rVV10 can give a metal moments that are too large, or that the real one lacks, and can choose the wrong order."], "caution": "Some of these results are doubtful; see the notes after them.", "structure": {"cell": {"a": 9.559, "b": 4.188, "c": 10.24, "beta": 109.43}, "sites": [["Rb", "2e", 0.2673, 0.25, 0.2557], ["Cu", "2e", 0.4253, 0.25, 0.9112], ["Pu", "2e", 0.8265, 0.25, 0.3511], ["Te", "2e", 0.405, 0.25, 0.6469], ["Te", "2e", 0.7119, 0.25, 0.0343], ["Se", "2e", 0.9654, 0.25, 0.6453]], "relaxed_in": "r²SCAN+rVV10", "starting_structure": "a calculated one from the Open Quantum Materials Database"}, "values": {"sites": {"Rb": {"Vzz_1e21_V_per_m2": -2.26, "asymmetry": 0.15, "isotope": "87Rb", "quadrupole_coupling_size_MHz": 7.3, "highest_NQR_line_MHz": 3.66}, "Cu": {"Vzz_1e21_V_per_m2": -2.26, "asymmetry": 0.55, "Vzz_axis": "towards a neighbouring Te", "isotope": "63Cu", "quadrupole_coupling_size_MHz": 12.0, "highest_NQR_line_MHz": 6.3}, "Pu": {"Vzz_1e21_V_per_m2": null}, "Te1": {"Vzz_1e21_V_per_m2": 14.2, "asymmetry": 0.3}, "Te2": {"Vzz_1e21_V_per_m2": -19.8, "asymmetry": 0.85}, "Se": {"Vzz_1e21_V_per_m2": -0.85, "asymmetry": 0.87}}}, "ground_state": {"method": "r²SCAN+rVV10", "program": "dft", "energy_above_hull_meV_per_atom": 27, "magnetic_order": "antiferromagnetic", "kind_of_order_is_decided_in_this_method": false}, "notes_on_the_results": {"notes": ["In 10²¹ V/m², Vzz comes out as +8.42 (asymmetry 0.41) at Pu. That isn't given as a value, since the f shell may be partly filled, and this calculation can't be relied on for which of its orbitals are filled.", "At Cu, a coarser mesh of k-points changes the gradient by 7%.", "By Löwdin's projections, Cu's d orbitals hold 9.76 electrons, and dxy + dx²−y² − (dxz + dyz)/2 − dz² is −0.05, with z along the axis of Vzz. These counts move charge from anions to cations, so they compare only between sites with like neighbours, and to about 0.03 electron. A positive imbalance makes Vzz more positive, but uneven p orbitals, which aren't counted, often outweigh it.", "At Rb, Te1, Te2 and Se, a coarser mesh of k-points may change the gradient by up to a quarter, or by 0.04 × 10²¹ V/m² where it is small.", "Where the asymmetry is near 1, Vzz's sign and axis say little.", "The remaining notes are on the crystal's structure and ground state.", "The magnetic order is undecided, since the lowest states are too close to rank with confidence."]}, "run_times": {"this_property": ["r²SCAN+rVV10 single point with electric field gradients, 2 runs (24 atoms, spin-polarised): 8.1 min (120 k-points) and 17 min (270 k-points) on 16 vCPUs (Intel Xeon).", "r²SCAN+rVV10 single point (24 atoms, 144 k-points, spin-polarised): 8.3 min on 16 vCPUs (Intel Xeon).", "Together these used 8.9 vCPU-hours."]}}